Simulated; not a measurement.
{"formula": "Ag2SbTeSe2", "space_group": "Cmc2_1", "property": "orbital make-up of the electronic states", "method": {"name": "r²SCAN+rVV10, with Löwdin's projections of the states", "program": "our DFT code", "known_error": "In our tests on 61 crystals, our DFT code and VASP agreed within 0.05 eV on a centre and 1 point on a share nine times in ten, but another choice of orbitals often changes a share by 10 to 60% of itself, and typically moves a centre by 0.1 eV, or by 0.3 for an early metal's d and 0.7 for a metal's p."}, "notes": ["Our DFT code projects the states on free atoms' orbitals, made orthogonal by Löwdin's method, and our own script averages over energy, so counts and shares are approximate.", "A shell's centre is the mean energy of the middle 80% of its filled states, over all its element's atoms, and its marks are the means around their 10% and 90% points. Its count includes its share of the bonds, so a formally empty shell has one too.", "Energies are from the Fermi level, and states are counted down to −12 eV, or −17 for Sb 5s, Sb 5p, Te 5s, Te 5p and Se 4p. A shell may have gaps between its marks, so its centre is a mean and needn't be a level. Weight in a distant band can pull a mark far out, and the centre too.", "Densities of states are of both spins, and are converged to about 5%, except beside narrow peaks and in dips. Those at the Fermi level are averaged over about 0.1 eV, so beside a steep edge they take in its tail.", "The rest of the states lies in shells that aren't named, such as most elements' outer s, or in no orbital, as between the atoms. Most metals' empty p shells aren't projected on, so their neighbours' counts and shares take in part of that weight.", "These states are calculated without spin–orbit coupling, which would split Sb 5p, Se 4p and Te 5p."], "structure": {"cell": {"a": 12.616, "b": 8.203, "c": 6.902}, "sites": [["Ag", "8b", 0.1807, 0.1491, 0], ["Sb", "4a", 0, 0.3139, 0.4548], ["Te", "4a", 0, 0.2999, 0.8601], ["Se", "8b", 0.17, 0.1523, 0.3784]], "relaxed_in": "r²SCAN+rVV10", "starting_structure": "a calculated one from the Alexandria database"}, "values": {"filled_shells": {"Ag 4d": {"electrons_per_atom": 9.8, "centre_eV": -3.77, "lower_mark_eV": -4.7, "upper_mark_eV": -2.0}, "Sb 5s": {"electrons_per_atom": 1.8, "centre_eV": -9.4, "lower_mark_eV": -13.8, "upper_mark_eV": -3.3}, "Sb 5p": {"electrons_per_atom": 2.7, "centre_eV": null, "lower_mark_eV": null, "upper_mark_eV": -1.6}, "Te 5s": {"electrons_per_atom": 1.9, "centre_eV": -11.22, "lower_mark_eV": -11.8, "upper_mark_eV": -6.6}, "Te 5p": {"electrons_per_atom": 4.4, "centre_eV": -2.58, "lower_mark_eV": -5.1, "upper_mark_eV": -0.4}, "Se 4p": {"electrons_per_atom": 4.7, "centre_eV": -2.98, "lower_mark_eV": -5.2, "upper_mark_eV": -0.6}}, "states_at_the_fermi_level_per_eV_per_atom": 0.45, "mean_states_per_eV_per_atom_in_ranges_from_the_fermi_level": {"−1.5 to 0 eV": 0.69, "−0.3 to 0 eV": 0.58, "0 to 0.3 eV": 0.39, "0 to 1.5 eV": 0.11}, "shares_at_the_fermi_level_percent": {"Se 4p": 37, "Te 5p": 34, "Ag 4d": 11, "Sb 5s": 10, "Sb 5p": 5, "the rest": 4}, "states_at_the_fermi_level_per_eV_per_atom_of_its_element": {"Ag 4d": 0.15, "Sb 5s": 0.26, "Sb 5p": 0.13, "Te 5s": 0.006, "Te 5p": 0.91, "Se 4p": 0.5}}, "ground_state": {"method": "r²SCAN+rVV10", "program": "our DFT code", "energy_above_hull_meV_per_atom": 145, "magnetic_order": "none"}, "notes_on_the_results": {"notes": ["Part of Sb 5p lies far down, among the s bands, which pull its lower mark down to −10.3 eV, and can pull its centre too, which comes out at −4.09 eV, so neither is given as a value.", "Within 1.5 eV of the Fermi level the density of states, per eV and atom and averaged over about 0.1 eV, is highest (0.88) at −0.55 eV. Unaveraged, it is under 0.002, as in a gap or a very light band, from about +0.53 to +1.48 eV."]}, "run_times": {"this_property": ["Our DFT code, r²SCAN+rVV10 single point with density of states (12 atoms, 5×5×5 k-mesh, 10×10×10 k-mesh for the density of states): 69 s on 16 vCPUs (AMD EPYC)."]}}